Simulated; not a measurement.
{"material": "Au₂Ga on GaAs(110)", "family": "metallic compounds on III–V and II–VI semiconductors", "design": {"semiconductor": "GaAs", "face": "(110)", "contact": "Au2Ga"}, "name": "Au₂Ga on GaAs(110)", "semiconductor": "GaAs", "semiconductor_face": "(110)", "contact": "Au2Ga", "contact_structure": "relaxed from COD 1510410", "contact_space_group": "Cmc2_1", "spin": "none, so any magnetic order is left out", "terminating_element": null, "segregated_element": null, "method": "Periodic cells of alternating semiconductor and contact, each with two interfaces and its own orientation of the contact, which takes the strain. The learned potential PET-MAD chose each cell's endings and arrangement. Our DFT code then relaxed all but the semiconductor's middle in r²SCAN (PAW, 480 eV). A barrier joins r²SCAN's Fermi level to the bulk's HSE06 band edges through the electrostatic potential in that middle, with spin–orbit coupling in the valence edge. It and the interface energy are means of the cell's two interfaces. The interface energy is against the bulk semiconductor and the strained contact, whose strain energy is the learned potential's, at the chemical potentials given, which are in the middle of any range that is left free, and against the pure element for any added atoms. That with no reservoir has each cell at the potentials that favour it least, of those that the two crystals allow. A relaxation has settled once its forces are under 0.12 eV/Å and the next step promises under 0.03 eV, or once they are under 0.35 eV/Å and two steps have gained under 0.03 eV.", "check_against_measurements": {"summary": "This method failed its comparison with measurements on such contacts. Against 47 published barriers of cleanly laid contacts on III–V crystals, nearly all pure metals and two on an antimony-covered face, it was 0.30 eV off (root mean square), and 0.19 eV too low on average. The difference between two contacts on one crystal was 0.22 eV off, which is worse than the 0.17 eV of predicting none, though the difference between two semiconductors under one metal did beat that. These compounds, the ordered alloys and interface energies are unchecked. So these values are this method's, and aren't known to be a real contact's.", "properties": {}}, "notes": ["arsenic's chemical potential is against its layers as r²SCAN relaxed them, which lie much further apart than in grey arsenic", "every interface is clean and at 0 K; the search lets the outer 3 to 4 Å of each crystal mix, which for a reactive metal can take up most or all of the contact, as that may be only 11 Å thick", "the search is short and can miss the lowest arrangement, and the barriers have no image lowering or band bending", "the k-mesh is shifted to leave out the zone's centre, so states at a band's very edge aren't sampled; a negative barrier means that the Fermi level lies in the band, and its size is rough", "VASP supplied the band edges' small steps from the k-mesh to the true extrema, and the spin–orbit shift"], "caution": "Some of these results are doubtful; see the notes after them.", "electron_barrier_eV": 0.92, "hole_barrier_eV": 0.3, "hse06_band_gap_eV": 1.23, "interface_energy_J_per_m2": 0.41, "interface_energy_with_no_reservoir_J_per_m2": 0.46, "values_are": "means over the cells", "cells_without_a_result": 0, "barrier_standard_error_eV": 0.1, "barrier_standard_error_is": "from the 0.14 eV by which such a contact's cells usually scatter", "chemical_potentials_against_the_elements_eV": {"Ga": -0.21, "As": -0.7, "Au": -0.1}, "cells": [{"contact_face": "(010)", "contact_strains_percent": [1.1, -2.7], "area_angstrom2": 68.2, "formula": "As39Au32Ga57", "electron_barrier_eV": 0.94, "hole_barrier_eV": 0.29, "interface_energy_J_per_m2": 0.4, "k_mesh": [4, 4, 1], "largest_force_eV_per_angstrom": 0.075, "relaxation_settled": true, "thickest_mixed_layer_angstrom": 0.0, "contact_atoms": 50, "contact_atoms_over_3.6_angstrom_from_the_semiconductors": 35, "structure_from_the_learned_potential": {"lattice_angstrom": [[4.01, 5.671, 0.0], [-8.019, 5.671, 0.0], [1.155, 0.202, 39.716]], "species": ["Au", "Au", "Au", "Ga", "Ga", "Ga", "Au", "Ga", "Au", "Au", "Au", "Au", "Au", "Au", "Ga", "Ga", "Au", "Ga", "Ga", "Ga", "As", "As", "As", "As", "As", "As", "Ga", "Ga", "Ga", "Ga", "Ga", "Ga", "As", "As", "As", "Ga", "As", "Ga", "As", "Ga", "As", "Ga", "As", "Ga", "As", "Ga", "As", "Ga", "As", "Ga", "As", "Ga", "As", "Ga", "As", "Ga", "As", "Ga", "As", "Ga", "As", "Ga", "As", "Ga", "As", "Ga", "As", "Ga", "As", "Ga", "As", "Ga", "As", "Ga", "As", "Ga", "As", "As", "As", "As", "Ga", "Ga", "Ga", "Ga", "Ga", "Ga", "As", "As", "As", "As", "As", "As", "Ga", "Ga", "Ga", "Ga", "Ga", "Au", "Au", "Au", "Au", "Ga", "Ga", "Au", "Au", "Au", "Ga", "Ga", "Au", "Au", "Au", "Au", "Au", "Au", "Au", "Au", "Ga", "Ga", "Ga", "Ga", "Ga", "Ga", "Au", "Au", "Au", "Au", "Au", "Au"], "cartesian_positions_angstrom": [[-3.818, 10.333, -17.354], [-0.803, 8.045, -17.079], [1.825, 6.73, -17.265], [-6.16, 6.753, -16.76], [-0.343, 2.749, -16.369], [-3.53, 6.128, -16.284], [-1.177, 5.184, -16.079], [-3.205, 3.479, -15.361], [1.64, 4.59, -15.525], [-5.748, 4.472, -15.432], [-4.226, 8.445, -15.364], [-6.84, 7.558, -14.397], [-1.786, 1.628, -14.321], [-1.774, 7.409, -14.326], [-4.105, 10.941, -14.19], [0.135, 5.89, -13.816], [-4.422, 6.258, -13.607], [-2.006, 2.916, -12.156], [-5.982, 8.351, -12.105], [-1.957, 8.49, -12.066], [-4.024, 4.362, -12.039], [0.063, 4.249, -11.989], [-4.016, 9.836, -11.99], [1.999, 7.139, -10.103], [-1.991, 7.085, -10.037], [-6.019, 7.061, -10.019], [-4.032, 11.349, -10.049], [0.016, 5.685, -10.001], [-4.0, 5.668, -9.976], [-1.996, 2.831, -8.045], [-2.007, 8.508, -8.035], [-6.019, 8.503, -8.031], [-4.02, 9.931, -8.03], [0.007, 4.258, -8.008], [-4.003, 4.241, -7.992], [-4.01, 5.671, -6.015], [-2.005, 7.088, -6.015], [0.0, 0.0, -6.015], [-6.015, 7.088, -6.015], [0.0, 5.671, -6.015], [-2.005, 1.418, -6.015], [-2.005, 8.506, -4.01], [-4.01, 4.253, -4.01], [2.005, 2.835, -4.01], [-4.01, 9.924, -4.01], [-2.005, 2.835, -4.01], [0.0, 4.253, -4.01], [-4.01, 5.671, -2.005], [-2.005, 7.088, -2.005], [0.0, 0.0, -2.005], [-6.015, 7.088, -2.005], [0.0, 5.671, -2.005], [-2.005, 1.418, -2.005], [-2.005, 8.506, 0.0], [-4.01, 4.253, 0.0], [2.005, 2.835, 0.0], [-4.01, 9.924, 0.0], [-2.005, 2.835, 0.0], [0.0, 4.253, 0.0], [-4.01, 5.671, 2.005], [-2.005, 7.088, 2.005], [0.0, 0.0, 2.005], [-6.015, 7.088, 2.005], [0.0, 5.671, 2.005], [-2.005, 1.418, 2.005], [-2.005, 8.506, 4.01], [-4.01, 4.253, 4.01], [2.005, 2.835, 4.01], [-4.01, 9.924, 4.01], [-2.005, 2.835, 4.01], [0.0, 4.253, 4.01], [-4.01, 5.671, 6.015], [-2.005, 7.088, 6.015], [0.0, 0.0, 6.015], [-6.015, 7.088, 6.015], [0.0, 5.671, 6.015], [-2.005, 1.418, 6.015], [0.004, 4.243, 7.994], [-4.011, 9.922, 8.01], [-4.017, 4.254, 8.022], [-2.01, 2.835, 8.033], [-6.01, 8.5, 8.035], [-2.009, 8.5, 8.041], [0.004, 5.688, 9.963], [-4.032, 5.682, 10.023], [-4.004, 11.339, 10.013], [2.013, 7.101, 10.056], [-2.009, 7.077, 10.056], [-6.029, 7.099, 10.059], [0.025, 4.253, 11.955], [-4.059, 4.262, 12.018], [-3.971, 9.909, 11.994], [-2.04, 2.868, 12.073], [-5.962, 8.485, 12.1], [-2.001, 8.417, 12.138], [0.007, 6.06, 13.601], [-4.114, 5.599, 14.09], [-4.063, 11.14, 14.143], [-5.888, 7.445, 14.362], [-2.075, 1.842, 14.355], [-2.096, 7.239, 14.39], [0.056, 3.155, 15.125], [-3.811, 8.912, 15.401], [-5.931, 5.084, 16.019], [-2.289, 4.394, 15.66], [0.304, 5.587, 16.094], [-0.381, 8.577, 15.978], [2.931, 6.092, 16.352], [-5.973, 8.795, 16.891], [-3.146, 6.702, 16.993], [-1.89, 2.741, 18.067], [-4.554, 4.583, 18.4], [-7.344, 6.563, 18.19], [-0.582, 7.33, 18.26], [-3.353, 9.293, 18.228], [1.856, 5.466, 18.582], [-2.033, 5.199, 18.873], [-4.874, 7.154, 18.89], [0.419, 3.386, 19.034], [1.196, 7.204, 20.381], [-1.463, 9.024, 20.445], [-4.174, 10.9, 20.314], [-1.381, 3.677, 21.019], [-3.864, 5.286, 21.162], [-6.653, 7.38, 20.898], [-1.292, 6.536, 21.033], [-3.909, 8.331, 20.997], [1.458, 4.608, 21.293]]}, "structure_relaxed_in_r2scan": {"lattice_angstrom": [[4.01, 5.671, 0.0], [-8.019, 5.671, 0.0], [1.141, 0.191, 39.696]], "species": ["Au", "Au", "Au", "Ga", "Ga", "Ga", "Au", "Ga", "Au", "Au", "Au", "Au", "Au", "Au", "Ga", "Ga", "Au", "Ga", "Ga", "Ga", "As", "As", "As", "As", "As", "As", "Ga", "Ga", "Ga", "Ga", "Ga", "Ga", "As", "As", "As", "Ga", "As", "Ga", "As", "Ga", "As", "Ga", "As", "Ga", "As", "Ga", "As", "Ga", "As", "Ga", "As", "Ga", "As", "Ga", "As", "Ga", "As", "Ga", "As", "Ga", "As", "Ga", "As", "Ga", "As", "Ga", "As", "Ga", "As", "Ga", "As", "Ga", "As", "Ga", "As", "Ga", "As", "As", "As", "As", "Ga", "Ga", "Ga", "Ga", "Ga", "Ga", "As", "As", "As", "As", "As", "As", "Ga", "Ga", "Ga", "Ga", "Ga", "Au", "Au", "Au", "Au", "Ga", "Ga", "Au", "Au", "Au", "Ga", "Ga", "Au", "Au", "Au", "Au", "Au", "Au", "Au", "Au", "Ga", "Ga", "Ga", "Ga", "Ga", "Ga", "Au", "Au", "Au", "Au", "Au", "Au"], "cartesian_positions_angstrom": [[-3.868, 10.364, -17.268], [-0.746, 8.048, -17.097], [1.834, 6.738, -17.227], [-6.141, 6.738, -16.723], [-0.292, 2.729, -16.402], [-3.488, 6.128, -16.257], [-1.14, 5.125, -16.088], [-3.212, 3.448, -15.315], [1.651, 4.569, -15.493], [-5.732, 4.417, -15.429], [-4.275, 8.408, -15.348], [-6.858, 7.556, -14.355], [-1.781, 1.595, -14.304], [-1.812, 7.364, -14.338], [-4.059, 10.908, -14.196], [0.115, 5.879, -13.807], [-4.425, 6.249, -13.573], [-2.014, 2.925, -12.149], [-5.967, 8.368, -12.101], [-1.977, 8.465, -12.086], [-4.054, 4.343, -12.03], [0.061, 4.248, -11.976], [-4.01, 9.852, -11.973], [1.995, 7.137, -10.096], [-2.0, 7.091, -10.025], [-6.023, 7.076, -10.005], [-4.027, 11.359, -10.04], [0.006, 5.692, -9.993], [-4.007, 5.675, -9.98], [-1.997, 2.832, -8.04], [-2.012, 8.512, -8.028], [-6.018, 8.51, -8.021], [-4.019, 9.937, -8.028], [0.005, 4.26, -8.01], [-4.004, 4.244, -8.001], [-4.01, 5.671, -6.015], [-2.005, 7.088, -6.015], [0.0, 0.0, -6.015], [-6.015, 7.088, -6.015], [0.0, 5.671, -6.015], [-2.005, 1.418, -6.015], [-2.005, 8.506, -4.01], [-4.01, 4.253, -4.01], [2.005, 2.835, -4.01], [-4.01, 9.924, -4.01], [-2.005, 2.835, -4.01], [0.0, 4.253, -4.01], [-4.01, 5.671, -2.005], [-2.005, 7.088, -2.005], [0.0, 0.0, -2.005], [-6.015, 7.088, -2.005], [0.0, 5.671, -2.005], [-2.005, 1.418, -2.005], [-2.005, 8.506, 0.0], [-4.01, 4.253, 0.0], [2.005, 2.835, 0.0], [-4.01, 9.924, 0.0], [-2.005, 2.835, 0.0], [0.0, 4.253, 0.0], [-4.01, 5.671, 2.005], [-2.005, 7.088, 2.005], [0.0, 0.0, 2.005], [-6.015, 7.088, 2.005], [0.0, 5.671, 2.005], [-2.005, 1.418, 2.005], [-2.005, 8.506, 4.01], [-4.01, 4.253, 4.01], [2.005, 2.835, 4.01], [-4.01, 9.924, 4.01], [-2.005, 2.835, 4.01], [0.0, 4.253, 4.01], [-4.01, 5.671, 6.015], [-2.005, 7.088, 6.015], [0.0, 0.0, 6.015], [-6.015, 7.088, 6.015], [0.0, 5.671, 6.015], [-2.005, 1.418, 6.015], [0.0, 4.245, 7.99], [-4.016, 9.925, 8.02], [-4.017, 4.257, 8.027], [-2.011, 2.835, 8.025], [-6.019, 8.504, 8.026], [-2.012, 8.503, 8.035], [0.002, 5.694, 9.946], [-4.044, 5.695, 10.02], [-4.026, 11.339, 10.026], [2.004, 7.111, 10.043], [-2.013, 7.081, 10.04], [-6.05, 7.096, 10.038], [-0.002, 4.262, 11.939], [-4.081, 4.288, 12.018], [-3.987, 9.862, 11.992], [-2.083, 2.888, 12.061], [-5.995, 8.476, 12.089], [-1.992, 8.408, 12.135], [0.04, 6.06, 13.585], [-4.164, 5.563, 14.142], [-4.148, 11.085, 14.133], [-5.969, 7.374, 14.349], [-2.046, 1.843, 14.329], [-2.084, 7.212, 14.374], [0.08, 3.16, 15.165], [-3.797, 8.89, 15.396], [-5.939, 5.002, 16.048], [-2.25, 4.42, 15.59], [0.29, 5.578, 16.106], [-0.303, 8.587, 15.946], [2.93, 6.164, 16.342], [-5.919, 8.761, 16.888], [-3.146, 6.704, 16.948], [-1.918, 2.736, 17.994], [-4.57, 4.596, 18.495], [-7.301, 6.531, 18.153], [-0.6, 7.338, 18.222], [-3.285, 9.278, 18.258], [1.875, 5.421, 18.536], [-2.047, 5.2, 18.844], [-4.842, 7.17, 18.899], [0.401, 3.347, 18.977], [1.232, 7.208, 20.318], [-1.435, 9.055, 20.598], [-4.182, 10.903, 20.303], [-1.363, 3.656, 20.949], [-3.799, 5.358, 21.19], [-6.64, 7.347, 20.883], [-1.228, 6.519, 21.021], [-3.923, 8.366, 21.019], [1.439, 4.604, 21.232]]}}, {"contact_face": "(010)", "contact_strains_percent": [1.1, -2.7], "area_angstrom2": 68.2, "formula": "As39Au29Ga56", "electron_barrier_eV": 0.91, "hole_barrier_eV": 0.32, "interface_energy_J_per_m2": 0.41, "k_mesh": [4, 4, 1], "largest_force_eV_per_angstrom": 0.071, "relaxation_settled": true, "thickest_mixed_layer_angstrom": 0.0, "contact_atoms": 46, "contact_atoms_over_3.6_angstrom_from_the_semiconductors": 32, "structure_from_the_learned_potential": {"lattice_angstrom": [[4.01, 5.671, 0.0], [-8.019, 5.671, 0.0], [1.375, 2.198, 39.027]], "species": ["Au", "Ga", "Ga", "Au", "Au", "Ga", "Au", "Au", "Au", "Au", "Au", "Au", "Ga", "Ga", "Ga", "Ga", "Ga", "Ga", "As", "As", "As", "As", "As", "As", "Ga", "Ga", "Ga", "Ga", "Ga", "Ga", "As", "As", "As", "Ga", "As", "Ga", "As", "Ga", "As", "Ga", "As", "Ga", "As", "Ga", "As", "Ga", "As", "Ga", "As", "Ga", "As", "Ga", "As", "Ga", "As", "Ga", "As", "Ga", "As", "Ga", "As", "Ga", "As", "Ga", "As", "Ga", "As", "Ga", "As", "Ga", "As", "Ga", "As", "Ga", "As", "As", "As", "As", "Ga", "Ga", "Ga", "Ga", "Ga", "Ga", "As", "As", "As", "As", "As", "As", "Ga", "Ga", "Ga", "Ga", "Au", "Au", "Au", "Au", "Au", "Ga", "Ga", "Ga", "Ga", "Au", "Au", "Au", "Au", "Au", "Au", "Au", "Au", "Au", "Ga", "Ga", "Ga", "Ga", "Ga", "Ga", "Au", "Au", "Au", "Au", "Au", "Au"], "cartesian_positions_angstrom": [[-1.663, 6.702, -17.179], [-5.285, 6.577, -16.867], [-0.574, 2.684, -16.36], [-3.941, 8.591, -16.149], [3.645, 5.756, -16.172], [-0.004, 8.366, -15.772], [1.419, 4.1, -15.708], [-2.104, 4.527, -15.517], [-1.797, 10.178, -15.334], [-2.01, 7.251, -14.385], [1.97, 7.32, -14.359], [-5.777, 7.299, -14.294], [0.049, 5.588, -14.144], [-3.886, 5.571, -13.908], [0.096, 0.379, -13.682], [-2.015, 8.441, -12.182], [-1.995, 2.766, -12.097], [-6.027, 8.542, -12.13], [-0.028, 4.271, -12.034], [-4.006, 4.183, -11.918], [-3.981, 9.951, -11.992], [-2.013, 7.102, -10.075], [2.018, 7.074, -10.039], [-6.001, 7.122, -10.067], [-0.01, 5.678, -10.028], [-4.007, 5.677, -9.986], [-3.985, 11.348, -9.982], [-2.003, 8.496, -8.041], [-2.002, 2.834, -8.033], [-6.014, 8.507, -8.034], [-0.001, 4.256, -8.02], [-4.011, 4.247, -7.999], [-4.001, 9.918, -7.999], [-4.01, 5.671, -6.015], [-2.005, 7.088, -6.015], [0.0, 0.0, -6.015], [-6.015, 7.088, -6.015], [0.0, 5.671, -6.015], [-2.005, 1.418, -6.015], [-2.005, 8.506, -4.01], [-4.01, 4.253, -4.01], [2.005, 2.835, -4.01], [-4.01, 9.924, -4.01], [-2.005, 2.835, -4.01], [0.0, 4.253, -4.01], [-4.01, 5.671, -2.005], [-2.005, 7.088, -2.005], [0.0, 0.0, -2.005], [-6.015, 7.088, -2.005], [0.0, 5.671, -2.005], [-2.005, 1.418, -2.005], [-2.005, 8.506, 0.0], [-4.01, 4.253, 0.0], [2.005, 2.835, 0.0], [-4.01, 9.924, 0.0], [-2.005, 2.835, 0.0], [0.0, 4.253, 0.0], [-4.01, 5.671, 2.005], [-2.005, 7.088, 2.005], [0.0, 0.0, 2.005], [-6.015, 7.088, 2.005], [0.0, 5.671, 2.005], [-2.005, 1.418, 2.005], [-2.005, 8.506, 4.01], [-4.01, 4.253, 4.01], [2.005, 2.835, 4.01], [-4.01, 9.924, 4.01], [-2.005, 2.835, 4.01], [0.0, 4.253, 4.01], [-4.01, 5.671, 6.015], [-2.005, 7.088, 6.015], [0.0, 0.0, 6.015], [-6.015, 7.088, 6.015], [0.0, 5.671, 6.015], [-2.005, 1.418, 6.015], [-0.006, 4.232, 7.989], [-4.007, 9.925, 8.01], [-4.014, 4.254, 8.017], [-2.01, 8.507, 8.029], [-2.017, 2.822, 8.043], [-6.006, 8.5, 8.037], [-0.024, 5.669, 9.956], [-3.992, 11.337, 10.015], [-4.01, 5.68, 10.02], [2.002, 7.053, 10.056], [-2.015, 7.095, 10.049], [-6.011, 7.109, 10.078], [-0.07, 4.22, 11.914], [-4.004, 4.252, 12.012], [-3.974, 10.002, 12.072], [-2.0, 8.517, 12.064], [-6.006, 8.604, 12.044], [-2.057, 2.746, 12.111], [-0.149, 5.678, 13.852], [0.185, 0.268, 13.999], [-4.002, 5.494, 14.158], [-1.982, 7.395, 14.326], [1.695, 7.328, 14.401], [-5.641, 7.866, 14.411], [-0.007, 2.423, 15.433], [-4.256, 9.61, 15.69], [-6.008, 5.526, 15.79], [-4.134, 3.197, 15.442], [-1.631, 4.467, 15.575], [1.296, 4.744, 15.831], [-3.839, 6.997, 16.527], [3.241, 5.193, 18.014], [-2.058, 9.082, 17.375], [0.737, 7.107, 17.435], [-6.226, 6.446, 18.176], [-3.269, 4.341, 17.849], [-0.567, 2.441, 17.905], [-4.556, 8.392, 18.712], [-1.726, 6.432, 18.076], [0.73, 4.631, 18.458], [0.17, 0.883, 20.366], [-5.164, 4.528, 19.682], [-2.598, 2.629, 19.81], [2.507, 4.65, 20.732], [-2.445, 8.012, 20.186], [-0.04, 6.29, 20.448], [-5.25, 6.89, 20.827], [-2.683, 5.22, 20.639], [-0.282, 3.401, 20.629]]}, "structure_relaxed_in_r2scan": {"lattice_angstrom": [[4.01, 5.671, 0.0], [-8.019, 5.671, 0.0], [1.365, 2.27, 39.0]], "species": ["Au", "Ga", "Ga", "Au", "Au", "Ga", "Au", "Au", "Au", "Au", "Au", "Au", "Ga", "Ga", "Ga", "Ga", "Ga", "Ga", "As", "As", "As", "As", "As", "As", "Ga", "Ga", "Ga", "Ga", "Ga", "Ga", "As", "As", "As", "Ga", "As", "Ga", "As", "Ga", "As", "Ga", "As", "Ga", "As", "Ga", "As", "Ga", "As", "Ga", "As", "Ga", "As", "Ga", "As", "Ga", "As", "Ga", "As", "Ga", "As", "Ga", "As", "Ga", "As", "Ga", "As", "Ga", "As", "Ga", "As", "Ga", "As", "Ga", "As", "Ga", "As", "As", "As", "As", "Ga", "Ga", "Ga", "Ga", "Ga", "Ga", "As", "As", "As", "As", "As", "As", "Ga", "Ga", "Ga", "Ga", "Au", "Au", "Au", "Au", "Au", "Ga", "Ga", "Ga", "Ga", "Au", "Au", "Au", "Au", "Au", "Au", "Au", "Au", "Au", "Ga", "Ga", "Ga", "Ga", "Ga", "Ga", "Au", "Au", "Au", "Au", "Au", "Au"], "cartesian_positions_angstrom": [[-1.673, 6.706, -17.154], [-5.295, 6.434, -16.775], [-0.553, 2.588, -16.36], [-4.02, 8.537, -16.241], [3.637, 5.668, -16.14], [-0.006, 8.394, -15.744], [1.36, 4.09, -15.686], [-2.019, 4.486, -15.49], [-1.865, 10.093, -15.261], [-2.038, 7.248, -14.383], [1.968, 7.325, -14.341], [-5.766, 7.279, -14.251], [0.043, 5.622, -14.115], [-3.863, 5.49, -13.948], [0.085, 0.398, -13.654], [-2.015, 8.46, -12.192], [-1.999, 2.781, -12.078], [-6.031, 8.537, -12.109], [-0.026, 4.28, -12.031], [-4.008, 4.192, -11.9], [-3.989, 9.953, -11.99], [-2.01, 7.119, -10.073], [2.021, 7.082, -10.023], [-6.001, 7.128, -10.044], [-0.01, 5.699, -10.028], [-4.001, 5.7, -9.981], [-3.982, 11.354, -9.98], [-2.0, 8.501, -8.038], [-2.004, 2.842, -8.026], [-6.016, 8.513, -8.027], [-0.0, 4.267, -8.028], [-4.009, 4.258, -8.005], [-4.001, 9.922, -8.002], [-4.01, 5.671, -6.015], [-2.005, 7.088, -6.015], [0.0, 0.0, -6.015], [-6.015, 7.088, -6.015], [0.0, 5.671, -6.015], [-2.005, 1.418, -6.015], [-2.005, 8.506, -4.01], [-4.01, 4.253, -4.01], [2.005, 2.835, -4.01], [-4.01, 9.924, -4.01], [-2.005, 2.835, -4.01], [0.0, 4.253, -4.01], [-4.01, 5.671, -2.005], [-2.005, 7.088, -2.005], [0.0, 0.0, -2.005], [-6.015, 7.088, -2.005], [0.0, 5.671, -2.005], [-2.005, 1.418, -2.005], [-2.005, 8.506, 0.0], [-4.01, 4.253, 0.0], [2.005, 2.835, 0.0], [-4.01, 9.924, 0.0], [-2.005, 2.835, 0.0], [0.0, 4.253, 0.0], [-4.01, 5.671, 2.005], [-2.005, 7.088, 2.005], [0.0, 0.0, 2.005], [-6.015, 7.088, 2.005], [0.0, 5.671, 2.005], [-2.005, 1.418, 2.005], [-2.005, 8.506, 4.01], [-4.01, 4.253, 4.01], [2.005, 2.835, 4.01], [-4.01, 9.924, 4.01], [-2.005, 2.835, 4.01], [0.0, 4.253, 4.01], [-4.01, 5.671, 6.015], [-2.005, 7.088, 6.015], [0.0, 0.0, 6.015], [-6.015, 7.088, 6.015], [0.0, 5.671, 6.015], [-2.005, 1.418, 6.015], [-0.002, 4.24, 7.995], [-4.008, 9.928, 8.01], [-4.014, 4.261, 8.025], [-2.01, 8.511, 8.026], [-2.014, 2.829, 8.038], [-6.009, 8.501, 8.032], [-0.022, 5.695, 9.948], [-3.988, 11.34, 10.008], [-4.013, 5.684, 10.028], [2.009, 7.064, 10.047], [-2.019, 7.103, 10.043], [-6.014, 7.117, 10.068], [-0.068, 4.272, 11.92], [-4.007, 4.24, 12.007], [-3.986, 9.978, 12.046], [-2.002, 8.508, 12.08], [-6.039, 8.604, 12.047], [-2.039, 2.775, 12.096], [-0.166, 5.686, 13.888], [0.219, 0.243, 13.965], [-3.964, 5.46, 14.166], [-1.982, 7.405, 14.364], [1.741, 7.298, 14.371], [-5.644, 7.802, 14.378], [0.038, 2.402, 15.417], [-4.247, 9.579, 15.592], [-5.997, 5.474, 15.77], [-4.08, 3.177, 15.453], [-1.614, 4.417, 15.586], [1.283, 4.758, 15.851], [-3.886, 7.02, 16.517], [3.22, 5.193, 17.99], [-2.043, 9.066, 17.367], [0.661, 7.093, 17.52], [-6.285, 6.45, 18.123], [-3.235, 4.314, 17.86], [-0.66, 2.441, 17.858], [-4.551, 8.39, 18.694], [-1.789, 6.441, 18.128], [0.724, 4.587, 18.444], [0.173, 0.862, 20.397], [-5.184, 4.548, 19.64], [-2.578, 2.663, 19.888], [2.524, 4.591, 20.708], [-2.459, 8.021, 20.216], [-0.014, 6.311, 20.441], [-5.262, 6.917, 20.784], [-2.656, 5.238, 20.627], [-0.233, 3.395, 20.607]]}}], "notes_on_the_results": {"notes": ["the search could add or remove atoms at the chemical potentials given, as if from a reservoir, and the interface energy includes what that gained; had the two crystals been their only source, with pure elements left over, the same cells would give 0.46 J/m², or less if those elements reacted in turn", "the learned potential has this contact's own cell up to 4% from r²SCAN's, so its choice of cells, and the strain energy that the interface energy rests on, are less sure", "the calculated gap is 0.2 to 0.4 eV narrower than the measured one"]}, "run_times": ["structure search with the learned potential PET-MAD, 2 runs (124 to 128 atoms): 1,188 to 1,203 s each on 16 vCPUs (AMD EPYC).", "r²SCAN relaxation in our DFT code, 2 runs (124 to 128 atoms): 142 to 169 s each on 16 vCPUs (AMD EPYC).", "r²SCAN single point in our DFT code (128 atoms): 1,560 s on 16 vCPUs (Intel Xeon).", "r²SCAN single point in our DFT code (124 atoms): 247 s on 16 vCPUs (AMD EPYC)."]}